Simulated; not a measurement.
{"material": "amorphous Sb₅₈Te₄₂", "nominal_atomic_percent": {"Sb": 58.0, "Te": 42.0}, "how_its_cells_were_made": "A learned potential (a NEP) cooled 6 melts of about 100 atoms (starting temperature 1200 K) at 2.1 to 6.3 K/ps, under 0.3 GPa, and another, PET-MAD, annealed them. VASP, in r²SCAN+rVV10 without spin, then relaxed each glass's atoms and volume at 0 K. The melts were cooled under a load, which was chosen to bring six trial glasses near their measured densities. So fast a quench leaves more disorder than a real glass has, and the composition may really crystallise or unmix.", "cell": "Number 1 of 6. One cell's values scatter about the glass's.", "atoms_in_the_cell": {"Sb": 58, "Te": 42}, "structure": {"method": "A learned potential's quench, last relaxed in r²SCAN+rVV10 by our DFT code.", "cubic_cell_side_angstrom": 15.099, "positions_angstrom": {"Sb": [[5.66, 3.4, 4.04], [7.64, 1.07, 14.29], [0.23, 2.99, 8.75], [11.51, 9.19, 5.95], [8.22, 13.08, 7.71], [6.96, 1.65, 7.52], [4.75, 4.0, 15.01], [3.81, 14.28, 12.59], [8.33, 10.44, 6.57], [2.45, 12.89, 10.4], [3.42, 12.54, 1.06], [10.52, 1.23, 4.84], [8.29, 3.1, 5.41], [14.17, 1.89, 2.81], [4.08, 4.91, 10.82], [13.15, 8.32, 14.59], [12.89, 6.76, 9.13], [11.16, 14.31, 10.92], [9.29, 5.56, 6.86], [10.81, 3.25, 0.91], [5.52, 7.31, 11.74], [2.01, 14.81, 6.86], [4.41, 2.77, 6.69], [4.16, 10.09, 7.06], [9.59, 12.56, 3.53], [8.42, 0.09, 3.14], [4.34, 0.87, 3.19], [0.57, 0.79, 12.3], [13.58, 13.88, 9.33], [1.47, 14.59, 4.03], [4.89, 5.4, 7.7], [6.26, 7.41, 14.54], [5.73, 10.75, 10.74], [14.45, 6.76, 12.55], [8.32, 6.73, 11.26], [9.23, 11.98, 14.97], [3.03, 12.21, 3.87], [11.88, 3.48, 3.57], [1.39, 4.65, 2.55], [5.85, 12.29, 13.23], [6.52, 8.7, 8.03], [10.24, 9.5, 1.22], [13.54, 2.78, 0.11], [14.32, 12.12, 1.21], [8.25, 4.86, 13.56], [2.98, 10.25, 11.41], [2.52, 6.75, 6.55], [2.0, 9.23, 8.9], [11.54, 9.37, 12.37], [5.61, 0.29, 10.64], [14.25, 13.01, 4.93], [13.41, 5.82, 5.0], [7.09, 11.17, 4.09], [0.5, 10.87, 3.49], [2.25, 8.46, 1.2], [10.54, 3.25, 9.92], [0.64, 5.09, 14.51], [12.51, 11.25, 8.55]], "Te": [[5.82, 2.8, 12.48], [14.95, 13.07, 11.7], [1.82, 6.48, 9.79], [14.68, 1.16, 6.66], [14.17, 8.3, 6.36], [14.53, 6.71, 2.38], [13.78, 9.7, 10.62], [8.26, 9.02, 13.3], [10.39, 0.76, 8.59], [12.69, 14.6, 2.87], [9.89, 14.81, 0.58], [2.12, 3.55, 12.67], [10.44, 8.05, 8.52], [11.71, 12.0, 13.62], [5.79, 14.16, 1.44], [3.05, 1.97, 0.9], [1.13, 14.06, 0.3], [10.77, 6.84, 4.4], [12.18, 10.3, 3.06], [0.9, 12.21, 7.4], [4.68, 9.71, 0.27], [7.78, 14.05, 12.04], [12.25, 4.31, 7.64], [7.17, 3.29, 1.27], [3.85, 6.07, 2.32], [11.82, 5.96, 11.71], [5.21, 12.89, 8.88], [9.83, 2.53, 12.88], [6.56, 14.55, 5.69], [10.66, 13.17, 6.11], [1.43, 4.38, 5.42], [6.76, 6.76, 5.86], [13.65, 2.13, 10.87], [10.36, 5.92, 0.19], [7.99, 8.8, 2.79], [2.43, 7.16, 13.83], [13.22, 0.32, 14.03], [2.32, 1.37, 9.83], [0.27, 10.13, 14.49], [10.09, 11.83, 9.95], [3.85, 8.49, 4.68], [7.94, 4.35, 9.32]]}}, "density": {"method": "The volume that VASP's r²SCAN+rVV10 gave after the learned potential's quench.", "known_error": "It was about 4% under the measured density in 32 chalcogenide glasses and films.", "g_per_cm3": 5.99}, "thermal_conductivity": {"method": "Calculated by the harmonic theory of Allen and Feldman, in r²SCAN+rVV10 without spin, by our plane-wave PAW DFT code. That relaxed the cell's atoms again at its volume, to 0.003 eV/Å, and found its force constants by perturbation theory, at 300 eV and Γ. They were interpolated to 4×4×4 wavevectors. The long-ranged forces of the Born charges are left out in this cell, where the filled and empty levels at that k-point, which may be a defect's, lie within 0.5 eV, and the levels there are smeared by 0.05 eV. A mode's diffusivity sums its couplings to the others by the heat flux, and we gave that sum's delta function a Gaussian's standard deviation of 0.27 meV, which is four spacings of the lower half of the modes. The modes have Bose–Einstein statistics, and the structure is frozen at every temperature. Anharmonicity, the long free paths of sound waves, any electrons' heat and a film's interfaces are left out.", "known_error": "It usually reads low, and it failed its check on changes. For about 35 chalcogenide glasses and films at room temperature, it gave a median of about 0.75 of the measured value, and 0.6 to 1.15 for eight in ten. Most bulk selenides read about 0.7, as did Ge₂Sb₂Te₅, the best-measured film, while one laboratory's films and two Te-rich glasses mostly read high. It followed the changes among bulk Ge–Ga–Se glasses, but among like tellurides it did worse than assuming none. Other temperatures are unchecked, and many such glasses soften or crystallise below 600 K.", "at_300_k_w_per_m_k": 0.162, "along_x_y_and_z_at_300_k_w_per_m_k": [0.155, 0.165, 0.167], "by_temperature_w_per_m_k": {"100 K": 0.151, "150 K": 0.158, "200 K": 0.16, "250 K": 0.162, "300 K": 0.162, "400 K": 0.163, "500 K": 0.163, "600 K": 0.163}}, "notes_on_the_results": {"remarks": ["6 of the 6 melts showed Bragg peaks at first, and ended amorphous only when cooled again, faster."]}, "run_times": ["r²SCAN+rVV10 relaxation, perturbation theory and Allen–Feldman sums in our DFT code (100 atoms): 2,984 s on 16 vCPUs (AMD EPYC)."]}